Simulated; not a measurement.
{"series": "Ions by the loss of X from Al(SiMe3)X2, in the gas", "what_changes": "the ligand X", "about": "These values are gathered from the members' own records, and the series may have further members that aren't given here. A pair of members is compared in the methods that have both. The methods disagree on it if two put it in opposite orders, each by more than any stated margin, and it's otherwise too close to tell if one is within that margin. Signs are counted likewise. A percentage is null where the mean size is within the margin. Agreement between methods doesn't show that they're right.", "quantities": [{"quantity": "the threshold at 0 K of dissociative attachment, with the electron on what is lost, in eV", "methods_and_checks": ["A threshold is the least energy that an electron has to bring for the parts at rest, with no barrier or resonance calculated, and a negative one means that the step gives out energy. Single points in PySCF, in a triple-zeta basis with diffuse functions (quadruple zeta for CCSD(T)), on ωB97X-D3(BJ) structures, with a shared spin–orbit shift and, unless the value is vertical, zero-point energy. A member may never have been made. Each ion has the lowest form that any start reached. Other isomers weren't searched for, and may lie lower. Thresholds of attachment aren't checked against measurements."], "members": [{"member": "e⁻ + AlH2(SiMe3) → AlH(SiMe3) + H⁻ (X = H)", "ωB97M-V": 2.76, "PBE0-D3(BJ)": 2.68, "r²SCAN-D4": 2.62, "B2GP-PLYP-D3(BJ)": 2.88, "CCSD(T)": 2.76}, {"member": "e⁻ + AlMe2(SiMe3) → AlMe(SiMe3) + CH3⁻ (X = Me)", "ωB97M-V": 3.45, "PBE0-D3(BJ)": 3.34, "r²SCAN-D4": 3.27, "B2GP-PLYP-D3(BJ)": 3.38, "CCSD(T)": 3.37}, {"member": "e⁻ + Al(SiMe3)Cl2 → Al(SiMe3)Cl + Cl⁻ (X = Cl)", "ωB97M-V": 1.48, "PBE0-D3(BJ)": 1.37, "r²SCAN-D4": 1.37, "B2GP-PLYP-D3(BJ)": 1.45, "CCSD(T)": 1.51}], "agreement": {"margin": 0.05, "all methods": {"on_each_member's_sign": {"agree": 3, "disagree": 0}, "on_each_pair's_order": {"agree": 3, "disagree": 0}}, "PBE0-D3(BJ) against ωB97M-V": {"on_each_member's_sign": {"agree": 3, "disagree": 0}, "on_each_pair's_order": {"agree": 3, "disagree": 0}, "mean_difference": -0.1, "mean_absolute_difference_as_percent_of_the_mean_size": 3.9, "mean_absolute_difference_in_changes_between_members_as_percent_of_their_mean_size": 1.5}, "r²SCAN-D4 against ωB97M-V": {"on_each_member's_sign": {"agree": 3, "disagree": 0}, "on_each_pair's_order": {"agree": 3, "disagree": 0}, "mean_difference": -0.143, "mean_absolute_difference_as_percent_of_the_mean_size": 5.6, "mean_absolute_difference_in_changes_between_members_as_percent_of_their_mean_size": 3.6}, "B2GP-PLYP-D3(BJ) against ωB97M-V": {"on_each_member's_sign": {"agree": 3, "disagree": 0}, "on_each_pair's_order": {"agree": 3, "disagree": 0}, "mean_difference": 0.00667, "mean_absolute_difference_as_percent_of_the_mean_size": 2.9, "mean_absolute_difference_in_changes_between_members_as_percent_of_their_mean_size": 9.6}, "CCSD(T) against ωB97M-V": {"on_each_member's_sign": {"agree": 3, "disagree": 0}, "on_each_pair's_order": {"agree": 3, "disagree": 0}, "mean_difference": -0.0167, "mean_absolute_difference_as_percent_of_the_mean_size": 1.4, "mean_absolute_difference_in_changes_between_members_as_percent_of_their_mean_size": 5.6}}}, {"quantity": "the threshold at 0 K of dissociative ionisation, in eV", "methods_and_checks": ["A threshold is the least energy that an electron has to bring for the parts at rest, with no barrier or resonance calculated, and a negative one means that the step gives out energy. Single points in PySCF, in a triple-zeta basis with diffuse functions (quadruple zeta for CCSD(T)), on ωB97X-D3(BJ) structures, with a shared spin–orbit shift and, unless the value is vertical, zero-point energy. A member may never have been made. Each ion has the lowest form that any start reached. Other isomers weren't searched for, and may lie lower. The check that follows covers only the members that are marked as within it. On 16 measured thresholds of dissociative ionisation (of halomethanes, three hydrides and three carbonyls), ωB97M-V is off by a mean of 0.25 eV (2.1%), which passes the limit of 3% that was set beforehand, as do its trends."], "members": [{"member": "e⁻ + AlH2(SiMe3) → AlH(SiMe3)⁺ + H + 2 e⁻ (X = H)", "ωB97M-V": 9.4, "PBE0-D3(BJ)": 9.35, "r²SCAN-D4": 9.48, "B2GP-PLYP-D3(BJ)": 9.36, "CCSD(T)": 9.55}, {"member": "e⁻ + AlMe2(SiMe3) → AlMe(SiMe3)⁺ + CH3 + 2 e⁻ (X = Me)", "ωB97M-V": 9.02, "PBE0-D3(BJ)": 8.97, "r²SCAN-D4": 8.91, "B2GP-PLYP-D3(BJ)": 8.95, "CCSD(T)": 9.13}, {"member": "e⁻ + Al(SiMe3)Cl2 → Al(SiMe3)Cl⁺ (rearranged) + Cl + 2 e⁻ (X = Cl)", "note": "Al(SiMe3)Cl⁺ has 1 stretched or broken Al–Si bond (3.61 Å) and 1 new Si–Cl contact at a bonding distance (2.21 Å). So this value isn't comparable with an intact ion's.", "ωB97M-V": 10.7, "PBE0-D3(BJ)": 10.98, "r²SCAN-D4": 11.22, "B2GP-PLYP-D3(BJ)": 10.88, "CCSD(T)": 11.04}], "agreement": {"margin": 0.05, "all methods": {"on_each_member's_sign": {"agree": 3, "disagree": 0}, "on_each_pair's_order": {"agree": 3, "disagree": 0}}, "PBE0-D3(BJ) against ωB97M-V": {"on_each_member's_sign": {"agree": 3, "disagree": 0}, "on_each_pair's_order": {"agree": 3, "disagree": 0}, "mean_difference": 0.06, "mean_absolute_difference_as_percent_of_the_mean_size": 1.3, "mean_absolute_difference_in_changes_between_members_as_percent_of_their_mean_size": 19.6}, "r²SCAN-D4 against ωB97M-V": {"on_each_member's_sign": {"agree": 3, "disagree": 0}, "on_each_pair's_order": {"agree": 3, "disagree": 0}, "mean_difference": 0.163, "mean_absolute_difference_as_percent_of_the_mean_size": 2.4, "mean_absolute_difference_in_changes_between_members_as_percent_of_their_mean_size": 37.5}, "B2GP-PLYP-D3(BJ) against ωB97M-V": {"on_each_member's_sign": {"agree": 3, "disagree": 0}, "on_each_pair's_order": {"agree": 3, "disagree": 0}, "mean_difference": 0.0233, "mean_absolute_difference_as_percent_of_the_mean_size": 1.0, "mean_absolute_difference_in_changes_between_members_as_percent_of_their_mean_size": 14.9}, "CCSD(T) against ωB97M-V": {"on_each_member's_sign": {"agree": 3, "disagree": 0}, "on_each_pair's_order": {"agree": 3, "disagree": 0}, "mean_difference": 0.2, "mean_absolute_difference_as_percent_of_the_mean_size": 2.1, "mean_absolute_difference_in_changes_between_members_as_percent_of_their_mean_size": 13.7}}}, {"quantity": "the threshold at 0 K of dissociative attachment, with the electron on what remains, in eV", "methods_and_checks": ["A threshold is the least energy that an electron has to bring for the parts at rest, with no barrier or resonance calculated, and a negative one means that the step gives out energy. Single points in PySCF, in a triple-zeta basis with diffuse functions (quadruple zeta for CCSD(T)), on ωB97X-D3(BJ) structures, with a shared spin–orbit shift and, unless the value is vertical, zero-point energy. A member may never have been made. Each ion has the lowest form that any start reached. Other isomers weren't searched for, and may lie lower. Thresholds of attachment aren't checked against measurements."], "members": [{"member": "e⁻ + AlH2(SiMe3) → AlH(SiMe3)⁻ + H (X = H)", "ωB97M-V": 2.24, "PBE0-D3(BJ)": 2.15, "r²SCAN-D4": 2.22, "B2GP-PLYP-D3(BJ)": 2.27, "CCSD(T)": 2.18}, {"member": "e⁻ + AlMe2(SiMe3) → AlMe(SiMe3)⁻ + CH3 (X = Me)", "ωB97M-V": 2.37, "PBE0-D3(BJ)": 2.32, "r²SCAN-D4": 2.24, "B2GP-PLYP-D3(BJ)": 2.35, "CCSD(T)": 2.24}, {"member": "e⁻ + Al(SiMe3)Cl2 → Al(SiMe3)Cl⁻ + Cl (X = Cl)", "ωB97M-V": 3.47, "PBE0-D3(BJ)": 3.48, "r²SCAN-D4": 3.61, "B2GP-PLYP-D3(BJ)": 3.5, "CCSD(T)": 3.41}], "agreement": {"margin": 0.05, "all methods": {"on_each_member's_sign": {"agree": 3, "disagree": 0}, "on_each_pair's_order": {"agree": 2, "disagree": 0, "too_close_to_tell": 1}}, "PBE0-D3(BJ) against ωB97M-V": {"on_each_member's_sign": {"agree": 3, "disagree": 0}, "on_each_pair's_order": {"agree": 3, "disagree": 0}, "mean_difference": -0.0433, "mean_absolute_difference_as_percent_of_the_mean_size": 1.9, "mean_absolute_difference_in_changes_between_members_as_percent_of_their_mean_size": 8.1}, "r²SCAN-D4 against ωB97M-V": {"on_each_member's_sign": {"agree": 3, "disagree": 0}, "on_each_pair's_order": {"agree": 2, "disagree": 0, "too_close_to_tell": 1}, "mean_difference": -0.00333, "mean_absolute_difference_as_percent_of_the_mean_size": 3.6, "mean_absolute_difference_in_changes_between_members_as_percent_of_their_mean_size": 22.0}, "B2GP-PLYP-D3(BJ) against ωB97M-V": {"on_each_member's_sign": {"agree": 3, "disagree": 0}, "on_each_pair's_order": {"agree": 3, "disagree": 0}, "mean_difference": 0.0133, "mean_absolute_difference_as_percent_of_the_mean_size": 1.0, "mean_absolute_difference_in_changes_between_members_as_percent_of_their_mean_size": 4.1}, "CCSD(T) against ωB97M-V": {"on_each_member's_sign": {"agree": 3, "disagree": 0}, "on_each_pair's_order": {"agree": 3, "disagree": 0}, "mean_difference": -0.0833, "mean_absolute_difference_as_percent_of_the_mean_size": 3.1, "mean_absolute_difference_in_changes_between_members_as_percent_of_their_mean_size": 5.7}}}]}